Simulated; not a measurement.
{"material": "Al0.83Sc0.17N with In on 12.5% of the cation sites, stress-free", "series": ["Wurtzites with 6 In on cation sites, in a cell of 48 formula units, stress-free: the host changes", "Al0.83Sc0.17N with 6 X on cation sites, in a cell of 48 formula units, stress-free: the element X changes", "Al0.83Sc0.17N with n In on cation sites, in a cell of 48 formula units, stress-free: the number n changes"], "method": "Plane-wave PAW DFT in our DFT code, with static nuclei, in a neutral periodic cell of 48 formula units, Al34Sc8In6N48. Structures were searched with the learned potential PET-MAD, which also proposed the steps, and relaxed on r²SCAN+rVV10's forces at the k-point (¼, ¼, ¼). Values in r²SCAN, PBEsol and LDA are each relaxed again in that functional, on its own lattice, and HSE06's are single points on the r²SCAN+rVV10 structures. Energies, gaps and charges are taken on four k-points that include Γ, after a search for lower electronic states, which also tries spin in the main method, and in the others if the gap is narrow. A gap is between the last filled and the first empty level there, a defect's included. The smooth cutoff is centred at 570 eV, or 510 eV in HSE06. The cell's size and c/a are free, and it keeps its hexagonal shape. The cations are in one fixed quasi-random arrangement. Coordinations are Hoppe's effective ones, with their weighted bond lengths. The dopants' and vacancies' sites aren't searched again in the reversed state, so it can differ in energy. Uniform reversal is a climbing elastic band on which the columns of atoms along c are held in step. The atoms are otherwise free. A barrier is its top over the starting state. That top wasn't tested for a second unstable direction, so a lower way may lie beside it. The polarisation is half the charge that a reversal moves along c, by Berry phases. Those phases, and the images' and the reversed state's energies, are at (¼, ¼, ¼). The steepest slope is the field along c at which the band's own path would run downhill throughout. Nothing is relaxed in a field, so it only estimates the intrinsic coercive field. Real films switch by nuclei and moving walls, at lower fields. The free path holds no atoms, and its barrier depends on the cell's size. It was searched with PET-MAD, on which its way between the saddles rests. The other methods have only the saddle that is highest in the main one.", "known_errors": ["The checks against measurements give mean differences, for r²SCAN+rVV10 unless another method is named. Our marks were set beforehand. A value's is in brackets, and changes between compositions or stresses have to be within 50% of their size, with 80% going the right way.", "The polarisation, against the remanent one of AlScN, AlBN, AlYN, AlGdN, GaScN and ZnMgO films: 7% off on 15 values (mark 10%); the changes are 37% off; 6 of 6 go the right way. This met our marks.", "The steepest slope of a uniform reversal's energy against its polarisation, in stress-free cells, against alloy films' coercive fields: 4.0 times as large on 9 values (mark 50%). This missed our marks. In clamped AlScN it's 6 times. Films switch by nuclei and moving walls.", "That slope's relative changes, against those of coercive fields: the changes are 39% off; 12 of 14 go the right way. This met our marks.", "Barriers have no measured values. Other dopants weren't checked, nor the effects of vacancies.", "VASP's r²SCAN+rVV10 differs by 1% on 6 barriers (of 228 meV per formula unit on average).", "In undoped crystals, on 24 barriers (of 409 meV per formula unit on average), the differences from the RPA are 3% for r²SCAN+rVV10, 4% for r²SCAN, 8% for PBEsol, 4% for LDA and 2% for HSE06.", "The free path is searched twice, the second time harder, and the lower sound one is kept. ", "Our DFT code warns that the Berry phases' mesh is coarse, but 2×2×4 k-points changed 7 polarisations by 0.2% at most.", "Another quasi-random arrangement of the dopants changed 12 uniform barriers by 4% on average, and 19 meV per formula unit at most."], "starting_state": {"r²SCAN+rVV10": {"a_A": 3.229, "c_A": 5.104, "c_over_a": 1.581, "mean_u": 0.3854, "least_and_most_buckling_of_a_column_A": [0.39, 0.69], "volume_per_cation_site_A3": 23.04, "by_element": {"Al": {"coordination": 4.0, "bond_A": 1.905, "bader_charge_e": 2.49}, "In": {"coordination": 4.0, "bond_A": 2.121, "bader_charge_e": 1.54}, "Sc": {"coordination": 4.0, "bond_A": 2.074, "bader_charge_e": 1.89}, "N": {"coordination": 3.8, "bond_A": 1.939, "bader_charge_e": -2.27}}}, "gap_eV": {"r²SCAN+rVV10": 3.47, "HSE06": 4.23}}, "uniform_reversal": {"by the layered hexagonal structure": {"motion": "Each buckled layer flattens, and buckles the other way.", "barrier_meV_per_formula_unit": {"r²SCAN+rVV10": 194.2, "r²SCAN": 204.6, "PBEsol": 160.9, "LDA": 158.2, "HSE06": 195.2}, "polarisation_uC_per_cm2": {"r²SCAN+rVV10": 121.5, "r²SCAN": 121.3, "PBEsol": 121.0, "LDA": 122.8}, "steepest_slope_as_a_field_there_and_back_MV_per_cm": {"r²SCAN+rVV10": [23.5, 23.8], "r²SCAN": [24.5, 25.3], "PBEsol": [19.9, 20.3], "LDA": [20.0, 20.6]}, "reversed_state's_energy_meV_per_formula_unit": {"r²SCAN+rVV10": 3.2, "r²SCAN": 3.1, "PBEsol": 2.6, "LDA": 2.7}, "r²SCAN+rVV10": {"anions'_mean_travel_against_the_cations_A": 1.171, "effective_charge_of_an_anion_over_that_travel_e": -2.98, "images": {"charge_switched_uC_per_cm2": [0.0, 7.5, 17.8, 33.2, 55.8, 88.4, 138.9, 164.5, 191.4, 211.2, 225.3, 235.5, 242.9], "energy_meV_per_formula_unit": [0.0, 11.7, 44.0, 94.9, 151.8, 188.9, 194.1, 185.9, 147.7, 94.7, 47.5, 15.0, 3.2], "largest_force_left_eV_per_A": 0.03}}, "top": {"r²SCAN+rVV10": {"a_A": 3.404, "c_A": 4.36, "c_over_a": 1.281, "mean_u": 0.515, "least_and_most_buckling_of_a_column_A": [-0.08, -0.05], "volume_per_cation_site_A3": 21.88, "by_element": {"Al": {"coordination": 4.3, "bond_A": 1.959, "bader_charge_e": 2.51}, "In": {"coordination": 4.7, "bond_A": 2.16, "bader_charge_e": 1.62}, "Sc": {"coordination": 4.8, "bond_A": 2.107, "bader_charge_e": 1.89}, "N": {"coordination": 4.3, "bond_A": 1.997, "bader_charge_e": -2.3}}}, "gap_eV": {"r²SCAN+rVV10": 2.64, "HSE06": 3.38}}}}, "lowest_free_path_found": {"search": "PET-MAD relaxed 10 paths, towards 1 reversed state. The one that was kept, by its r²SCAN+rVV10 top, began as the route by the layered hexagonal structure, taken as a moving front. It has 19 high summits in PET-MAD, of which r²SCAN+rVV10 refined 1.", "barrier_meV_per_formula_unit": {"r²SCAN+rVV10": 76.0, "r²SCAN": 72.6, "PBEsol": 73.6, "LDA": 76.9, "HSE06": 71.7}, "r²SCAN+rVV10": {"barrier_eV_per_cell": 3.65, "barrier_over_the_lowest_uniform_one": 0.39, "columns_at_the_top": {"under a fifth of the way": 8, "on their way": 1, "over four fifths of the way": 15}}, "top": {"r²SCAN+rVV10": {"a_A": 3.248, "c_A": 5.124, "c_over_a": 1.578, "mean_u": 0.5372, "least_and_most_buckling_of_a_column_A": [-0.68, 0.68], "volume_per_cation_site_A3": 23.4, "by_element": {"Al": {"coordination": 3.9, "bond_A": 1.898, "bader_charge_e": 2.5}, "In": {"coordination": 4.0, "bond_A": 2.127, "bader_charge_e": 1.56}, "Sc": {"coordination": 3.9, "bond_A": 2.074, "bader_charge_e": 1.9}, "N": {"coordination": 3.7, "bond_A": 1.932, "bader_charge_e": -2.28}}}, "gap_eV": {"r²SCAN+rVV10": 3.12, "HSE06": 3.85}}}, "changes": {"from": "AlN with Sc on 16.7% of the cation sites, stress-free", "the barrier to uniform reversal by the layered hexagonal structure, in meV per formula unit": {"r²SCAN+rVV10": 44.8, "r²SCAN": 45.9, "PBEsol": 44.9, "LDA": 46.5, "HSE06": 48.3, "methods_agree_on_the_sign": "yes"}, "the barrier on the lowest free path found, in meV per formula unit": {"r²SCAN+rVV10": -0.8, "r²SCAN": -1.4, "PBEsol": -0.2, "LDA": 0.5, "HSE06": -2.0, "methods_agree_on_the_sign": "too close to tell"}, "the polarisation that reverses by the layered hexagonal structure, in μC/cm²": {"r²SCAN+rVV10": -1.9, "r²SCAN": -2.2, "PBEsol": -1.3, "LDA": -1.0, "methods_agree_on_the_sign": "yes"}}, "r²SCAN+rVV10_structure_at_the_top_by_the_layered_hexagonal_structure": {"cell_A": [[10.213, 0.0, 0.0], [0.0, 11.794, 0.0], [0.0, 0.0, 8.72]], "fractional_positions": {"Al": "0.0022 0.9994 0.9669; 0.1667 0.2424 0.9711; 0.9985 0.1609 0.2093; 0.1698 0.4106 0.2104; 0.9958 0.0004 0.4678; 0.9970 0.1573 0.7258; 0.0062 0.5008 0.9704; 0.1642 0.7581 0.9627; 0.1645 0.9258 0.2128; 0.0003 0.5011 0.4635; 0.1649 0.7580 0.4722; 0.0002 0.6730 0.7217; 0.1605 0.9214 0.7221; 0.3299 0.9976 0.9653; 0.5000 0.2434 0.9720; 0.3360 0.1634 0.2070; 0.4947 0.4058 0.2164; 0.5058 0.2446 0.4643; 0.3381 0.1583 0.7293; 0.3319 0.4977 0.9698; 0.4983 0.7583 0.9638; 0.4985 0.9238 0.2165; 0.5002 0.7571 0.4705; 0.5036 0.9212 0.7180; 0.8353 0.2429 0.9686; 0.6663 0.1649 0.2198; 0.6684 0.0029 0.4650; 0.8315 0.2411 0.4663; 0.6665 0.1607 0.7154; 0.8357 0.7573 0.9622; 0.8358 0.9267 0.2134; 0.6622 0.4976 0.4640; 0.6662 0.6759 0.7176; 0.8346 0.9222 0.7204", "In": "0.1652 0.2413 0.4648; 0.1657 0.4088 0.7205; 0.0030 0.6717 0.2156; 0.8353 0.4128 0.7168; 0.6654 0.5014 0.9716; 0.8321 0.7550 0.4709", "Sc": "0.3332 0.9967 0.4713; 0.5042 0.4077 0.7224; 0.3326 0.6725 0.2154; 0.3351 0.5003 0.4656; 0.3331 0.6764 0.7209; 0.6663 0.0015 0.9707; 0.8346 0.4081 0.2190; 0.6622 0.6729 0.2174", "N": "0.0012 0.0017 0.2208; 0.1671 0.2424 0.2074; 0.9867 0.1575 0.4773; 0.1562 0.4198 0.4613; 0.9984 0.9987 0.7299; 0.1665 0.2277 0.7417; 0.9980 0.1625 0.9746; 0.1685 0.4131 0.9830; 0.0114 0.4938 0.2191; 0.1708 0.7703 0.2231; 0.0138 0.6617 0.4868; 0.1508 0.9169 0.4782; 0.0024 0.5145 0.7322; 0.1551 0.7623 0.7293; 0.0007 0.6698 0.9641; 0.1654 0.9213 0.9727; 0.3314 0.0022 0.2193; 0.4995 0.2425 0.2218; 0.3491 0.1676 0.4796; 0.5088 0.4042 0.4711; 0.3324 0.9951 0.7304; 0.5029 0.2314 0.7312; 0.3358 0.1615 0.9736; 0.4857 0.4047 0.9826; 0.3339 0.4896 0.2199; 0.4984 0.7671 0.2252; 0.3322 0.6825 0.4756; 0.5132 0.9163 0.4756; 0.3395 0.5028 0.7315; 0.5104 0.7627 0.7261; 0.3327 0.6695 0.9731; 0.4883 0.9169 0.9755; 0.6659 0.0021 0.2277; 0.8344 0.2332 0.2264; 0.6665 0.1656 0.4716; 0.8349 0.4138 0.4686; 0.6677 0.0002 0.7214; 0.8321 0.2314 0.7250; 0.6680 0.1765 0.9799; 0.8505 0.4056 0.9776; 0.6522 0.4928 0.2340; 0.8298 0.7685 0.2132; 0.6507 0.6616 0.4804; 0.8324 0.9335 0.4771; 0.6635 0.5153 0.7161; 0.8334 0.7566 0.7319; 0.6655 0.6848 0.9680; 0.8445 0.9178 0.9731"}}, "run_times": ["one route's r²SCAN+rVV10 relaxations and elastic bands in our DFT code, with starts and steps from PET-MAD (96 atoms): 955 s on 8 vCPUs (AMD EPYC).", "a search for paths with PET-MAD, and its r²SCAN+rVV10 saddles in our DFT code, 2 runs (96 atoms): 3,668 to 4,938 s each on 16 vCPUs (AMD EPYC).", "r²SCAN+rVV10 single points in our DFT code, with a search for lower electronic states and Bader charges (96 atoms): 280 s on 16 vCPUs (AMD EPYC).", "the phases, bands and saddle relaxed again in r²SCAN, in our DFT code, with steps from PET-MAD (96 atoms): 319 s on 8 vCPUs (AMD EPYC).", "r²SCAN single points in our DFT code, with a search for lower electronic states (96 atoms): 165 s on 16 vCPUs (AMD EPYC).", "the phases, bands and saddle relaxed again in PBEsol, in our DFT code, with steps from PET-MAD (96 atoms): 267 s on 8 vCPUs (AMD EPYC).", "PBEsol single points in our DFT code, with a search for lower electronic states (96 atoms): 33 s on 16 vCPUs (AMD EPYC).", "the phases, bands and saddle relaxed again in LDA, in our DFT code, with steps from PET-MAD (96 atoms): 329 s on 8 vCPUs (AMD EPYC).", "LDA single points in our DFT code, with a search for lower electronic states (96 atoms): 135 s on 16 vCPUs (Intel Xeon).", "HSE06 single points in our DFT code, with a search for lower electronic states (96 atoms): 33 s on one H200.", "r²SCAN+rVV10 single points in our DFT code, with a search for lower electronic states and Berry phases (96 atoms): 359 s on 16 vCPUs (AMD EPYC).", "r²SCAN single points in our DFT code, with a search for lower electronic states and Berry phases (96 atoms): 260 s on 16 vCPUs (AMD EPYC).", "PBEsol single points in our DFT code, with a search for lower electronic states and Berry phases (96 atoms): 75 s on 16 vCPUs (AMD EPYC).", "LDA single points in our DFT code, with a search for lower electronic states and Berry phases (96 atoms): 50 s on 16 vCPUs (AMD EPYC)."]}